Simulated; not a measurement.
{"formula": "Li5ThP3", "space_group": "Cmcm", "property": "spin–orbit splittings at the band edges", "method": {"name": "r²SCAN with spin–orbit coupling", "program": "dft", "known_error": "In our tests on 11 semiconductors with no atom heavier than tellurium, r²SCAN's split-off energies were typically 5% under the measured ones (in Carrier and Wei, arXiv:cond-mat/0403409), while its gaps are usually too narrow, and its spin splittings have had only one test against measurement (Sakano et al., arXiv:1205.3005)."}, "notes": ["The bands, and so the gap, were made self-consistent with spin–orbit coupling, with no atom moved.", "The crystal has an inversion, which with time reversal keeps every level twofold, so no band's spins are split.", "Coordinates of k are in the reciprocal axes of the conventional cell."], "values": {"r²SCAN_gap_without_the_coupling_eV": 0.51, "r²SCAN_gap_with_the_coupling_eV": 0.52, "valence_top_at": "Γ", "conduction_bottom_at": "zone-boundary point k = (0, 1, 0)", "valence_spin_splitting_meV": 0, "valence_spin_splitting_coefficient_α_eV_Å": 0, "conduction_spin_splitting_meV": 0, "conduction_spin_splitting_coefficient_α_eV_Å": 0}, "structure": {"cell": {"a": 3.925, "b": 13.285, "c": 11.463}, "sites": [["Li", "4a", 0, 0, 0], ["Li", "8f", 0, 0.1905, 0.045], ["Li", "8f", 0, 0.4427, 0.6383], ["Th", "4c", 0, 0.807, 0.25], ["P", "4c", 0, 0.1327, 0.25], ["P", "8f", 0, 0.374, 0.0757]], "relaxed_in": "r²SCAN", "starting_structure": "a calculated one from the Alexandria database"}, "ground_state": {"method": "r²SCAN", "program": "dft", "energy_above_hull_meV_per_atom": 50, "magnetic_order": "none"}, "notes_on_the_results": {"notes": ["Without the coupling, neither edge is a threefold level that lies clear of the other bands, so no split-off energy is given.", "The remaining notes are on the crystal's structure and ground state.", "At its size, the gap in r²SCAN is typically 20 to 40% too narrow, by our tests, and can be under half the real one."]}, "run_times": {"this_property": ["r²SCAN+SOC single point with band energies (18 atoms, 81 k-points, with a search for the band edges over many further k-points): 23 s on 16 vCPUs (Intel Xeon)."]}}